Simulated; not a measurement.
{"formula": "Au2(SeO3)2(SeO4)", "space_group": "Cmc2_1", "property": "point defect", "of": {"defect": "S on O's site", "site": ["O", "8b", 0.0793, 0.0362, 0.1783]}, "method": {"name": "r²SCAN+rVV10 supercell at one k-point, searched from several starting structures in PBEsol, corrected for its size, and set against HSE06's band edges", "program": "VASP 6.6.1, with our DFT code for the band edges and the permittivity, and pydefect 0.10.1 for the correction", "known_error": "This sort of defect wasn't checked systematically, but donors' levels deeper than 0.1 eV were 0.4 eV from measured ones on average, and anion vacancies' 0.6 eV; formation energies were 0.5 eV off for Schottky and Frenkel pairs, nearly all in halides, and a like calculation of neutral oxygen vacancies was 0.8 eV off."}, "notes": ["An electron that might trap itself beside it wasn't sought. Only the nearest neighbours are listed, so longer bonds may be left out. HSE06 often makes so wide a gap too narrow, by a few tenths of an eV or, in the widest, by over 2 eV, so levels may lie further from one edge or both than is given, and one just inside the true gap may be missed. The edges' error also passes into the formation energies of charged states, and of those with a shallow or localised carrier.", "The remaining notes are on the crystal's structure and ground state.", "In our tests on compounds of Rh, Ir, Pd, Pt or Au with oxygen or a halogen, the gap in r²SCAN+rVV10 was typically 30 to 50% narrower than HSE06's, which may itself be too wide."], "caution": "Some of these results are doubtful; see the notes after them.", "structure": {"cell": {"a": 16.738, "b": 6.293, "c": 8.269}, "sites": [["Au", "8b", 0.1597, 0.0324, 0], ["Se", "4a", 0, 0.1351, 0.6558], ["Se", "8b", 0.1605, 0.4587, 0.3785], ["O", "4a", 0, 0.2349, 0.476], ["O", "4a", 0, 0.2897, 0.8111], ["O", "8b", 0.0793, 0.0362, 0.1783], ["O", "8b", 0.1533, 0.3461, 0.0219], ["O", "8b", 0.1698, 0.2776, 0.535], ["O", "8b", 0.2402, 0.0287, 0.8212]], "relaxed_in": "r²SCAN+rVV10", "starting_structure": "a measured one from the Crystallography Open Database"}, "values": {"host_band_gap_eV": 2.67, "stable_charges": [1, 0], "transition_levels": [{"charges": "+1/0", "above_valence_band_eV": 0.89, "below_conduction_band_eV": 1.78}], "formation_energy_with_fermi_level_at_valence_band_top_eV": {"+1": 5.92, "0": 6.81}, "formation_energy_with_fermi_level_in_mid_gap_eV": 6.81, "growth_for_these_energies": {"chemical_potentials_from_elements_at_0_K_eV": {"S": -5.22, "O": 0.0}, "in_equilibrium_with": ["solid Au₂O₃ from the Materials Project", "solid AuSO₄ from the Materials Project"]}, "unpaired_electrons": {"+1": 1, "0": 0}, "capture_of_a_carrier": {"charge_before": 1, "captures": "electron", "zero_phonon_line_eV": 1.78, "relaxation_energy_eV": 0.41, "mean_phonon_energy_meV": 51, "huang_rhys_factor": 8.2, "classical_barrier_to_nonradiative_capture_eV": 1.12, "emission_peak_if_radiative_eV": 1.36, "emission_width_at_300_K_eV": 0.39}}, "ground_state": {"method": "r²SCAN+rVV10", "program": "our DFT code", "energy_above_hull_meV_per_atom": 8, "magnetic_order": "none"}, "notes_on_the_results": {"notes": ["Charges from +2 to −2 were calculated, in a supercell of 90 atoms whose images lie 10.4 Å apart. There, at one mean-value k-point, away from Γ, VASP relaxed 18 defect structures with PBEsol, and then, with r²SCAN+rVV10, the best at each charge that the defect held. A relaxation stops, often at its first step in the second functional, once it is predicted to gain under 4 meV more in the first or 8 meV in the second, and that gain is counted. One that runs out of steps may have up to 50 meV left. The size correction (after Kumagai and Oba) uses a static permittivity of 4.3 to 8.4 by axis. Of three sites it is on the one that is lowest at a charge of 0, by 0.23 and 0.24 eV in PBEsol. Its other charges were started only there, and on another site its levels may differ. Of the six sites that O has, only three were calculated.", "Aligned by the mean electrostatic potential, HSE06's valence-band top lies 0.86 eV below r²SCAN+rVV10's, and its conduction-band bottom 0.47 eV above r²SCAN+rVV10's, whose gap is 1.34 eV with the supercell's settings. These values leave out spin–orbit coupling, which widens the ground state's gap by 0.08 eV. Unless it is said below, a deep level stays put while those edges move, so its depth changes by that edge's shift.", "At a charge of 0, it has 1 Se at 2.18 Å, 1 Au at 2.25 Å and 1 O at 2.63 Å, where O had 1 Se at 1.72 Å, 1 Au at 2.00 Å and 1 O at 2.65 Å, and lies 0.5 Å off the site. At a charge of +1, with one unpaired electron and 51% of the atoms' spin on one S, it has 1 Au at 2.24 Å, 1 Se at 2.28 Å and 1 O at 2.65 Å, where O had 1 Se at 1.72 Å, 1 Au at 2.00 Å and 1 O at 2.65 Å, and lies 0.4 Å off the site.", "By these energies the crystal can't form from O₂ at 1000 K and 1 bar (−1.10 eV for O), so, of the growths that its competing phases allow, the one that needs the least of that gas is taken, whether or not it is the best. These energies put the crystal 4 meV per atom above its competing phases of other formulas, which is within the functional's error, so it is taken as level with them, which narrows the chemical potentials' range or fixes them.", "At a charge of +1 the defect can capture an electron from the conduction-band bottom, which frees 1.78 eV. The atoms then move, by 3.4 amu^½ Å in mass-weighted distance, and give 0.41 eV to phonons, so the emission peaks at 1.36 eV. Of that relaxation, 0.14 eV is the correction for the cell's size, mostly for the ions' polarisation beyond it. The motion and its forces are only those within the cell. By the forces that set off that motion, the phonons' mean energy is 51 meV, and so the Huang–Rhys factor is 8.2. That makes the band 0.34 eV wide at half its height in the cold, and 0.39 eV at 300 K. The two states' parabolas cross 1.1 eV up, which is the classical barrier to capture without light. Any error in HSE06's gap passes into these energies. Stiff modes rule the phonons' mean energy, so the Huang–Rhys factor is a lower bound. In our tests in GaN, this method's emission peaks were 0.15 to 0.9 eV too low.", "With the Fermi level at the valence-band top, the formation energy is 7.52 eV at a charge of +2. By these runs that charge is never stable, and in a larger cell the defect may not keep it."]}, "run_times": {"this_property": ["Our DFT code, r²SCAN single point (30 atoms, 24 k-points): 29 s on 4 vCPUs (AMD EPYC).", "Our DFT code, r²SCAN single point (30 atoms, 96 k-points): 18 s on 16 vCPUs (AMD EPYC).", "Our DFT code, r²SCAN single point with band energies (30 atoms, 24 k-points, bands at 49 k-points): 26 s on 16 vCPUs (AMD EPYC).", "Our DFT code, r²SCAN single point with band energies, 2 runs (30 atoms): 30 s (24 k-points, bands at 8 k-points) and 31 s (48 k-points, bands at 4 k-points) on 4 vCPUs.", "Our DFT code, HSE06 single point (30 atoms, 48 k-points): 2.3 min on 32 vCPUs (AMD EPYC).", "Our DFT code, r²SCAN DFPT Γ-point phonons, permittivity and Born charges with their ground state (30 atoms, 48 k-points, further k-points of its own for the field's response): 12 s on one H100 GPU.", "pydefect, finite-size charge corrections, 16 runs: 2 to 4 s each on 4 vCPUs (Intel Xeon), summing to 34 s.", "Its runs, timed or not, include those on the perfect crystal, and any on an element, but not those behind its hull of competing phases."]}}